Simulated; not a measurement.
{"formula": "Y2Au5Ga3", "space_group": "Cmc2_1", "property": "Mössbauer parameters", "of": {"nucleus": "197Au"}, "method": {"name": "r²SCAN", "program": "dft", "known_error": "Those of linear gold(I) were 11 to 38% too small, and those of square-planar gold(III) up to 1.9 mm/s off, most of all where the measured one is near zero."}, "notes": ["Spin–orbit coupling is left out, which can move the gradients at and beside Au. In our tests it moved some heavy elements' by next to nothing, and Bi's in Bi₂Se₃ by over half.", "Where the asymmetry is near 1, the signs and Vzz's axis say little.", "The line was fitted to shifts from −1.47 to +2.45 mm/s, so one outside that range may be further off."], "structure": {"cell": {"a": 4.447, "b": 24.501, "c": 7.069}, "sites": [["Y", "4a", 0, 0.0184, 0], ["Y", "4a", 0, 0.3248, 0.011], ["Au", "4a", 0, 0.1059, 0.3052], ["Au", "4a", 0, 0.1987, 0.8284], ["Au", "4a", 0, 0.2172, 0.2394], ["Au", "4a", 0, 0.3807, 0.5171], ["Au", "4a", 0, 0.4502, 0.1962], ["Ga", "4a", 0, 0.1031, 0.6829], ["Ga", "4a", 0, 0.2742, 0.5415], ["Ga", "4a", 0, 0.4485, 0.8087]], "relaxed_in": "r²SCAN", "starting_structure": "a calculated one from the Alexandria database"}, "values": {"sites": {"Au1": {"isomer_shift_mm_per_s": null, "quadrupole_splitting_mm_per_s": 1.95, "Vzz_1e21_V_per_m2": 18.0, "asymmetry": 0.37, "Vzz_axis": "towards a neighbouring Ga"}, "Au2": {"isomer_shift_mm_per_s": null, "quadrupole_splitting_mm_per_s": -1.53, "Vzz_1e21_V_per_m2": -14.4, "asymmetry": 0.13, "Vzz_axis": "at 24° to its shortest bond (to Ga)"}, "Au3": {"isomer_shift_mm_per_s": null, "quadrupole_splitting_mm_per_s": -1.15, "Vzz_1e21_V_per_m2": -10.6, "asymmetry": 0.35, "Vzz_axis": "at 54° to its shortest bond (to Ga)"}, "Au4": {"isomer_shift_mm_per_s": null, "quadrupole_splitting_mm_per_s": 1.26, "Vzz_1e21_V_per_m2": 10.7, "asymmetry": 0.85, "Vzz_axis": "along a"}, "Au5": {"isomer_shift_mm_per_s": null, "quadrupole_splitting_mm_per_s": 1.71, "Vzz_1e21_V_per_m2": 14.5, "asymmetry": 0.84, "Vzz_axis": "along c (towards a neighbouring Ga)"}}}, "ground_state": {"method": "r²SCAN", "program": "dft", "energy_above_hull_meV_per_atom": 16, "magnetic_order": "none"}, "notes_on_the_results": {"notes": ["The parameters are for atoms at rest. Velocities are for the γ ray of 77.3 keV. The splitting has the sign of eQVzz, for the ground level's tabulated quadrupole moment Q of +547 mb (Stone, IAEA, INDC(NDS)-0833, 2021). A site's number counts its element's sites in the structure's order.", "At Au1 the isomer shift comes out as +3.91 mm/s.", "At Au2 the isomer shift comes out as +2.60 mm/s.", "At Au3 the isomer shift comes out as +3.86 mm/s.", "At Au4 the isomer shift comes out as +1.74 mm/s.", "At Au5 the isomer shift comes out as +4.14 mm/s.", "By Löwdin's projections in the DFT code, Au1's d orbitals hold 9.59 electrons, and dxy + dx²−y² − (dxz + dyz)/2 − dz² is −0.02, with z along the axis of Vzz; Au2's d orbitals hold 9.62 electrons, and dxy + dx²−y² − (dxz + dyz)/2 − dz² is +0.03, with z along the axis of Vzz; Au5's d orbitals hold 9.53 electrons, and dxy + dx²−y² − (dxz + dyz)/2 − dz² is −0.02, with z along the axis of Vzz. These counts move charge from anions to cations, so they compare only between sites with like neighbours, and to about 0.03 electron. A positive imbalance makes Vzz more positive, but uneven p orbitals, which aren't counted, often outweigh it.", "The isomer shift is against a source in Pt, from the density at the nucleus by a straight line that is fitted to the measured shifts of 12 sites. It misses those by nearly a fifth of their range, so the shift isn't given as a value."]}, "run_times": {"this_property": ["r²SCAN single point with electric field gradients (20 atoms, 560 k-points): 2.1 min on 16 vCPUs (Intel Xeon).", "r²SCAN single point with electric field gradients on a coarser k-mesh as a check (20 atoms, 288 k-points): 2.3 min on 4 vCPUs (Intel Xeon).", "r²SCAN single point (20 atoms, 288 k-points): 44 s on 16 vCPUs (AMD EPYC).", "Together these used 54 vCPU-minutes."]}}